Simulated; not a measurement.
{"formula": "InAl3As4", "space_group": "P-43m", "property": "a dopant's or impurity's charge states, levels and formation energy", "of": {"defect": "Si on Al's site"}, "series": ["Guests on Al's site in InAl3As4 (P-43m)", "Si on Al's site in different crystals"], "results": {"r²SCAN": {"method": {"name": "r²SCAN supercell at one k-point, searched from several starting structures in PBEsol, corrected for its size, and set against HSE06's band edges, with the energies of the states that are stable or nearly so from a larger supercell of 96 atoms", "program": "VASP 6.6.1 for the supercells and the alignment of the band edges, and our DFT code for the host's permittivities, gap in HSE06 and competing phases, with our own scripts for the search, the relaxations and the size correction", "known_error": "As it's run here, 16 levels of single donors were 0.12 eV from measured ones on average, or 39% of their mean depth. It gave no value for 4 more, which may be the harder ones. The tests of the method as it's run here weren't blind: the calculation, and our rules for which values count, were refined after results on those cases had been seen, though nothing was fitted to them. With earlier builds and no larger supercell, a blind test missed our pass mark on 20 donors, whose depths were 0.15 eV from measured ones on average (75% of the mean depth). Formation energies were checked only for 8 interstitial 3d metals in Si, and were 0.43 eV (16%) from measured ones on average, and mostly too low.", "formation_energies": "They are VASP's, all lowered by 0.01 eV, which is our DFT code's difference from it on single points at a charge of +1, each with its own elements. That is because VASP's PAW files here are lighter."}, "values": {"host_band_gap_in_HSE06_eV": 2.15, "stable_charges": [1, -1], "further_charges_may_be_stable": true, "transition_levels": [{"charges": "+1/-1", "above_valence_band_eV": 2.02, "below_conduction_band_eV": 0.13}], "formation_energy_with_fermi_level_at_valence_band_top_eV": {"+1": -0.59, "0": 1.48, "-1": 3.46}, "formation_energy_with_fermi_level_in_mid_gap_eV": 0.49, "growth_for_these_energies": {"favours_the_defect": "most", "chemical_potentials_from_elements_at_0_K_eV": {"Si": -0.16, "Al": -1.16}, "in_equilibrium_with": ["the phases into which the crystal would decompose, in its place", "solid SiAs (structure by analogy)", "solid AlAs from the Materials Project"]}}, "bader_charges": {"method": "Bader's partition of r²SCAN's density in our DFT code, on VASP's structures and spins, in units of e. They are usually much smaller than formal charges.", "by_the_cell's_charge": {"+1": {"guest": 1.18, "atom_that_it_replaces": 2.09, "nearest_neighbours": [{"element": "As", "count": 4, "mean_charge": -1.42, "in_the_perfect_crystal": -1.78}]}, "−1": {"guest": 0.55, "atom_that_it_replaces": 2.09, "nearest_neighbours": [{"element": "As", "count": 3, "mean_charge": -1.5, "in_the_perfect_crystal": -1.78}]}}}, "second_code": {"method": "Our DFT code repeated the stable states in r²SCAN as single points on VASP's structures and spins, with its own PAW files and its own energies of the elements. It then searched each for a lower electronic state, with the spin free and the atoms held. The structures, the band edges, any change in a larger supercell and any hydrogen-like estimate are taken from the first calculation, so those aren't checked.", "levels_above_valence_band": {"(+1/−1)": {"VASP_eV": 2.02, "dft_eV": 2.03, "difference_as_percent_of_the_gap": 0.1}}, "formation_energy_from_the_elements_in_mid_gap": {"VASP_eV": 1.5, "dft_eV": 1.49, "difference_as_percent": -0.8}, "search_by_charge": {"+1": "It found no state more than 0.05 eV lower.", "−1": "It found no state more than 0.05 eV lower."}}}, "HSE06": {"method": {"name": "HSE06 supercell at one k-point, with the atoms relaxed from where r²SCAN left them after a search in PBEsol, and corrected for its size, with r²SCAN's changes of energy in a larger supercell of 96 atoms", "program": "Our DFT code, after the semilocal runs in VASP 6.6.1, with our own scripts for the search, the relaxations and the size correction", "known_error": "As it's run here, 19 levels of single donors were 0.10 eV from measured ones on average, or 32% of their mean depth. It gave no value for 1 more, which may be the harder ones. The tests of the method as it's run here weren't blind: the calculation, and our rules for which values count, were refined after results on those cases had been seen, though nothing was fitted to them. With an earlier build of VASP, no larger supercell and the atoms held, a blind test missed our pass mark on 20 donors, whose depths were 0.13 eV from measured ones on average (59% of the mean depth)."}, "values": {"host_band_gap_eV": 2.15, "stable_charges": [1, -1], "further_charges_may_be_stable": true, "transition_levels": [{"charges": "+1/-1", "above_valence_band_eV": 2.02, "below_conduction_band_eV": 0.13}]}}, "DD-RSH-CAM": {"method": {"name": "DD-RSH-CAM supercell at one k-point, with the atoms relaxed from where r²SCAN left them after a search in PBEsol, and corrected for its size, with r²SCAN's changes of energy in a larger supercell of 96 atoms", "program": "Our DFT code, after the semilocal runs in VASP 6.6.1, with our own scripts for the search, the relaxations and the size correction", "known_error": "As it's run here, 20 levels of single donors were 0.15 eV from measured ones on average, or 50% of their mean depth, and mostly too deep. The tests of the method as it's run here weren't blind: the calculation, and our rules for which values count, were refined after results on those cases had been seen, though nothing was fitted to them. With an earlier build of VASP, no larger supercell and the atoms held, a blind test missed our pass mark on 17 donors, whose depths were 0.19 eV from measured ones on average (79% of the mean depth)."}, "values": {"host_band_gap_eV": 2.26, "stable_charges": [1, 0, -1], "transition_levels": [{"charges": "+1/0", "above_valence_band_eV": 2.06, "below_conduction_band_eV": 0.2, "doubt": "One of its states may have a widely spread carrier, so it is less sure"}, {"charges": "0/-1", "above_valence_band_eV": 2.1, "below_conduction_band_eV": 0.16, "doubt": "One of its states may have a widely spread carrier, so it is less sure"}]}}}, "agreement": "The functionals r²SCAN, HSE06 and DD-RSH-CAM agree that this defect can turn positive (a donor level) or negative (an acceptor level), but not on its charges: in r²SCAN and HSE06 it is stable at a charge of +1 and −1; in DD-RSH-CAM at +1, 0 and −1. A level counts here however deep it is, and needn't dope the crystal. Further charges may be stable in r²SCAN and HSE06. The one level that can be compared is (+1/−1): r²SCAN and HSE06 put it 94% and 94% of the way up their gaps, and differ by under 1% of the gap. These results aren't independent: the hybrids start from r²SCAN's structures and spins, or from each other's, and try no other charge, and r²SCAN takes HSE06's band edges.", "formation_energy_from_the_elements_in_mid_gap": {"about": "The guest comes from its element at 0 K, and any atom that it replaces returns to its own, so no compound limits their chemical potentials. The Fermi level is in the middle of HSE06's gap, and each method has its own lowest charge there. The elements have r²SCAN's structures and magnetic orders in each method, but for weak moments and moves worth under 0.05 eV, and any change that r²SCAN found in a larger supercell is added in each. Unless it's noted otherwise, the r²SCAN and rev-vdW-DF2 values are VASP's, shifted by our DFT code's difference from it on single points in r²SCAN. The HSE06 value comes from the same code and supercells as its levels, with no dispersion forces. The rev-vdW-DF2 value comes from single points in VASP on r²SCAN's structures and spins, at each charge within 0.5 eV of the lowest in r²SCAN. HSE06's and rev-vdW-DF2's formation energies haven't been checked against measurements.", "r²SCAN": {"program": "VASP, shifted towards our DFT code", "charge": 1, "energy_eV": 1.49}, "HSE06": {"program": "our DFT code", "charge": 1, "energy_eV": 1.47, "by_charge_with_fermi_level_at_valence_band_top_eV": {"+1": 0.39, "−1": 4.44}}, "rev-vdW-DF2": {"program": "VASP, shifted towards our DFT code", "charge": 1, "energy_eV": 1.35}, "agreement": {"on_the_sign": "they agree", "spread_eV": 0.14, "spread_as_percent_of_the_mean_size": 10}}, "explaining_quantities": {"about": "These are for the first supercell, and the charges that came out stable, except those whose energy is only an estimate. Each functional relaxes from the last one's structure, and stops once it's predicted to gain under 8 meV more (16 in r²SCAN, after its first step), so distances may be a few hundredths of an Å off its own minimum, or still the last one's. One k-point can split bonds that should be equal, by as much as 6% for a soft centre in a narrow gap, and so a splitting of that size doesn't show a real distortion. A guest's move off its site may be false too. Orbitals are Kohn–Sham ones at the supercell's one k-point, which misses the band edges, and count from that functional's own valence-band top with no correction for the cell's charge, so they aren't transition levels. The nearest atoms needn't all be bonded.", "host_band_edges_on_r²SCAN's_structure_with_the_mean_potentials_aligned": {"r²SCAN": {"valence_band_top_eV": 0.0, "conduction_band_bottom_eV": 1.87}, "HSE06": {"valence_band_top_eV": -0.21, "conduction_band_bottom_eV": 1.94}}, "host_static_permittivity_in_r²SCAN_principal_values": [11.2, 11.2, 11.2], "r²SCAN": {"moments_and_shares": "within VASP's atomic spheres", "nearest_atoms_of_the_replaced_atom_Å": {"As": [2.47, 2.47, 2.47, 2.47]}, "by_charge": {"+1": {"no_atom_moved_in_this_functional": true, "nearest_atoms_Å": {"As": [2.4, 2.4, 2.4, 2.41]}, "guest_off_its_site_Å": 0.01, "largest_move_of_a_host_atom_Å": 0.07, "the_cell's_moment_μB": 0, "highest_filled_orbital": {"eV": -0.5, "percent_on_the_guest": 0}, "lowest_empty_orbital": {"eV": 2.04, "percent_on_the_guest": 19}}, "-1": {"nearest_atoms_Å": {"As": [2.41, 2.41, 2.46], "Al": [2.94, 2.97]}, "guest_off_its_site_Å": 1.42, "largest_move_of_a_host_atom_Å": 0.15, "the_cell's_moment_μB": 0, "highest_filled_orbital": {"eV": 0.57, "percent_on_the_guest": 32}, "lowest_empty_orbital": {"eV": 2.23, "percent_on_the_guest": 10}}}}, "HSE06": {"moments_and_shares": "Hirshfeld's and Voronoi's, in our DFT code", "nearest_atoms_of_the_replaced_atom_Å": {"As": [2.47, 2.47, 2.47, 2.47]}, "by_charge": {"+1": {"nearest_atoms_Å": {"As": [2.4, 2.4, 2.4, 2.4]}, "guest_off_its_site_Å": 0.01, "largest_move_of_a_host_atom_Å": 0.08, "the_cell's_moment_μB": 0, "highest_filled_orbital": {"eV": -0.54, "percent_on_the_guest": 0}, "lowest_empty_orbital": {"eV": 2.37, "percent_on_the_guest": 7}}, "-1": {"nearest_atoms_Å": {"As": [2.4, 2.41, 2.45], "Al": [2.95, 2.99]}, "guest_off_its_site_Å": 1.41, "largest_move_of_a_host_atom_Å": 0.2, "the_cell's_moment_μB": 0, "highest_filled_orbital": {"eV": 0.6, "percent_on_the_guest": 31}, "lowest_empty_orbital": {"eV": 2.55, "percent_on_the_guest": 4}}}}, "DD-RSH-CAM": {"moments_and_shares": "Hirshfeld's and Voronoi's, in our DFT code", "nearest_atoms_of_the_replaced_atom_Å": {"As": [2.47, 2.47, 2.47, 2.47]}, "by_charge": {"+1": {"no_atom_moved_in_this_functional": true, "nearest_atoms_Å": {"As": [2.4, 2.4, 2.4, 2.41]}, "guest_off_its_site_Å": 0.01, "largest_move_of_a_host_atom_Å": 0.07, "the_cell's_moment_μB": 0, "highest_filled_orbital": {"eV": -0.54, "percent_on_the_guest": 0}, "lowest_empty_orbital": {"eV": 2.46, "percent_on_the_guest": 7}}, "0": {"nearest_atoms_Å": {"As": [2.43, 2.43, 2.45, 2.45]}, "guest_off_its_site_Å": 0.03, "largest_move_of_a_host_atom_Å": 0.06, "the_cell's_moment_μB": 1, "moment_on_the_guest_μB": 0.12, "highest_filled_orbital": {"eV": 1.95, "percent_on_the_guest": 11}, "lowest_empty_orbital": {"eV": 2.48, "percent_on_the_guest": 8}}, "-1": {"nearest_atoms_Å": {"As": [2.4, 2.41, 2.45], "Al": [2.96, 2.99]}, "guest_off_its_site_Å": 1.41, "largest_move_of_a_host_atom_Å": 0.21, "the_cell's_moment_μB": 0, "highest_filled_orbital": {"eV": 0.59, "percent_on_the_guest": 30}, "lowest_empty_orbital": {"eV": 2.65, "percent_on_the_guest": 4}}}}}, "structure": {"host": {"relaxed_in": "r²SCAN", "relaxed_by": "our DFT code", "cell": {"a": 5.781}, "sites": [["In", "1a", 0, 0, 0], ["Al", "3c", 0, 0.5, 0.5], ["As", "4e", 0.2605, 0.2605, 0.2605]], "starting_structure": "an ordered model of a disordered alloy, made by putting other elements into a structure from the Materials Project or the Crystallography Open Database and relaxing it with the learned potential PET-OMat"}, "defect_in_r²SCAN": {"supercell_vectors_Å": [[-5.781, -5.781, 5.781], [-5.781, 5.781, 5.781], [-5.781, 0.0, -11.561]], "the_16_nearest_atoms_from_the_guest_by_charge_Å": {"+1": [["As", 1.45, 1.35, 1.35], ["As", -1.45, 1.35, -1.35], ["As", -1.45, -1.35, 1.36], ["As", 1.46, -1.35, -1.36], ["Al", -2.87, -2.88, -0.04], ["Al", 2.88, -2.88, 0.04], ["Al", 2.88, 2.88, -0.03], ["Al", -2.88, 2.88, 0.03], ["Al", 2.88, -0.04, 2.88], ["Al", -2.87, 0.04, 2.89], ["Al", -2.88, -0.04, -2.89], ["Al", 2.88, 0.04, -2.9], ["In", -0.03, -2.89, -2.89], ["In", 0.04, -2.89, 2.89], ["In", 0.03, 2.89, -2.9], ["In", -0.02, 2.89, 2.9]], "-1": [["As", 0.66, -0.59, -2.24], ["As", 0.65, 2.24, 0.61], ["As", -2.33, -0.54, 0.56], ["Al", 1.98, -2.05, -0.74], ["Al", 1.99, 0.77, 2.07], ["In", -0.91, -2.12, 2.12], ["As", 3.45, -0.58, 0.61], ["As", 0.62, -0.6, 3.63], ["As", 0.62, -3.62, 0.61], ["As", -2.33, 2.09, -2.06], ["Al", 2.02, 3.71, -0.82], ["Al", 2.02, 0.84, -3.72], ["In", -0.92, -2.09, -3.69], ["In", -0.94, 3.68, 2.11], ["Al", -3.75, -2.05, -0.81], ["Al", -3.74, 0.83, 2.08]]}}}, "notes": {"on all the methods": ["Charges from +1 to −1 were calculated, in a supercell of 48 atoms whose images lie 10.0 Å apart. There, at one mean-value k-point, away from Γ, VASP relaxed 35 defect structures with PBEsol, and then, with r²SCAN, the best at each charge that the defect held. A relaxation stops, often at its first step in the second functional, once it is predicted to gain under 4 meV more in the first or 8 meV in the second (16 after its first step), and that gain is counted. One that runs out of steps may have up to 50 meV left. The size correction (after Kumagai and Oba) uses a static permittivity of 11.2. Of the structures in PBEsol, 20 began from random distortions, at charges of +1, 0 and −1. Where PBEsol left other forms near the best there, the lowest few were relaxed in r²SCAN too. Last, three in PBEsol began from the best structure of a nearby charge. That stage found no clearly lower state that is counted.", "Only the nearest neighbours are listed, so longer bonds may be left out.", "Every value leaves out spin–orbit coupling, which in r²SCAN narrows the host's gap by 0.10 eV (5%).", "The host was relaxed with its symmetry kept. On a coarser k-mesh that both codes took, VASP's gap with the supercell's PAW files differs from our DFT code's in HSE06 by +0.001 eV (+0.0%), and in DD-RSH-CAM by +0.015 eV (+0.7%).", "DD-RSH-CAM's share of exact exchange comes from the electronic permittivity in r²SCAN, and wasn't made self-consistent. Fitted to the screening in the random-phase approximation on r²SCAN's bands, its inverse range is 1.19 Å⁻¹.", "The search can still miss a lower structure. In 91 settled defects of a random sample, twelve further random starting structures at each charge that they held lowered the least energy at some Fermi level by over 0.1 eV in 11, in r²SCAN's first supercell. The median of those falls was 0.4 eV (17% of the gap), and the largest 1.9 eV. Counting unstable charges too, 27 of 424 states fell by over 0.1 eV. This record's values include no such further random structures.", "To scale any error here, 0.1 eV is 4.6% of this crystal's gap in HSE06. The tests and other runs of ours that the methods' notes cite mostly used earlier builds of the programs."], "on r²SCAN": ["Aligned by the mean electrostatic potential, HSE06's valence-band top lies 0.21 eV below r²SCAN's, and its conduction-band bottom 0.07 eV above r²SCAN's, whose gap is 1.87 eV with the supercell's settings. Unless it is said below, a deep level stays put while those edges move, so its depth changes by that edge's shift.", "With r²SCAN, VASP also relaxed the states that are stable or nearly so in a larger supercell, of 96 atoms whose images lie 14.2 Å apart, and corrected them likewise. That changed their energies by +0.01 eV at +1, −0.06 eV at 0 and −0.04 eV at −1. The results include those changes, while the structures and the relaxation that follows a capture are the first cell's. Any other charge takes the change of the nearest one that was repeated. Counting from the valence-band top, the first cell alone gave (+1/−1) at 2.04 eV.", "The level (+1/−1) takes more than one electron at once, but there the charge 0 lies 0.05 eV higher, so near that a negative U isn't shown.", "At a charge of +1, it has 4 As at 2.40 Å, where Al had 4 As at 2.47 Å. At a charge of −1, it has 3 As at 2.41 to 2.46 Å, where Al had 4 As at 2.47 Å (of which 1 As is now 3.75 Å away), and lies 1.4 Å off the site.", "These energies put the crystal 11 meV per atom above its competing phases of other formulas, which is within the functional's error, so it is taken as level with them, which narrows the chemical potentials' range or fixes them.", "The following capture's numbers are only for information, and aren't settled, since a carrier has a wide orbital, which so small a cell confines. At a charge of −1 the defect can capture a hole from the valence-band top, which frees 1.97 eV. The atoms then move, by 8.2 amu^½ Å in mass-weighted distance. Any error in HSE06's gap passes into these energies. This capture is at the level (0/−1), 1.97 eV above the valence-band top and 0.18 eV below the conduction-band bottom. That isn't among the levels above, since the state at a charge of 0 misses being stable by 0.05 eV where it comes nearest. In that state, with one unpaired electron and 31% of the atoms' spin on one Si, it has 4 As at 2.43 to 2.46 Å, where Al had 4 As at 2.47 Å.", "With the Fermi level less than 0.59 eV above the valence-band top its energy is below zero, so it would form until it had pushed the Fermi level back.", "The chemical potentials rest on energies at 0 K in r²SCAN, by our DFT code, of the elements, the host and any competing phases, each relaxed within its symmetry and searched for lower magnetic states in small cells. Those phases were picked from lists of known and predicted crystals by earlier calculations and learned potentials' estimates, so one may have been missed. Unmeasured cells that seem to be only the host with a little of the guest weren't counted.", "The formation energy depends only on the difference between the two chemical potentials, and other pairs may give the same.", "The potentials depend on a compound of which our lists have no measured structure. If it isn't really so stable, the defect would usually cost less."], "on HSE06": ["Our DFT code then relaxed the perfect cell and three of the defect's structures in HSE06, on the same lattice. The perfect cell's atoms moved by up to 0.01 Å, which gained 0.00 eV, and the defect's structures were given the same moves beforehand. The valence-band top and the gap of 2.15 eV are HSE06's by our DFT code for the crystal's own cell, whose atoms were relaxed likewise, but on a k-mesh and with its symmetry kept. That hardly changed the gap.", "At each structure's end our DFT code searched for a lower electronic state, with the net spin free. The atoms were held in that search, so it can miss a state that is lower only once they have moved. For the states that count it found none more than 0.03 eV lower.", "With r²SCAN, VASP also relaxed the states that are stable or nearly so in a larger supercell, of 96 atoms whose images lie 14.2 Å apart, and corrected them likewise. That changed their energies by +0.01 eV at +1, −0.06 eV at 0 and −0.04 eV at −1. HSE06 wasn't run in that cell, and its energies at those charges are given the same changes. Any other charge takes the change of the nearest one that was repeated.", "As the Fermi level rises through the gap, the defect's charge goes from +1 to −1. (+1/−1) lies 2.02 eV above the valence-band top and 0.13 eV below the conduction-band bottom. It takes more than one electron at once, but there the charge 0 lies 0.02 eV higher, so near that a negative U isn't shown.", "Counting from the valence-band top, the study from r²SCAN's energies, in the same gap, has (+1/−1) at 2.02 eV.", "At a charge of +1, it has 4 As at 2.40 Å, where Al had 4 As at 2.47 Å. At a charge of −1, it has 3 As at 2.40 to 2.45 Å, where Al had 4 As at 2.47 Å (of which 1 As is now 3.69 Å away), and lies 1.4 Å off the site.", "The defect's own relaxation in HSE06 gained 0.00 eV at +1, 0.01 eV at 0 and 0.02 eV at −1."], "on DD-RSH-CAM": ["Our DFT code then relaxed the perfect cell and three of the defect's structures in DD-RSH-CAM, on the same lattice. The perfect cell's atoms hardly moved. The valence-band top and the gap of 2.26 eV are DD-RSH-CAM's by our DFT code for the crystal's own cell, whose atoms were relaxed likewise, but on a k-mesh and with its symmetry kept. That hardly changed the gap. DD-RSH-CAM's share of exact exchange falls from 100% at short range to 11% at long range, which is the inverse of the crystal's electronic permittivity, and is half way between at 0.4 Å.", "A carrier is widely spread in the hybrid. Such an electron's level is less sure.", "At each structure's end our DFT code searched for a lower electronic state, with the net spin free. The atoms were held in that search, so it can miss a state that is lower only once they have moved. For the states that count it found none more than 0.03 eV lower.", "With r²SCAN, VASP also relaxed the states that are stable or nearly so in a larger supercell, of 96 atoms whose images lie 14.2 Å apart, and corrected them likewise. That changed their energies by +0.01 eV at +1, −0.06 eV at 0 and −0.04 eV at −1. DD-RSH-CAM wasn't run in that cell, and its energies at those charges are given the same changes. Any other charge takes the change of the nearest one that was repeated.", "As the Fermi level rises through the gap, the defect's charge goes from +1 to 0, then −1. (+1/0) lies 2.06 eV above the valence-band top and 0.20 eV below the conduction-band bottom. (0/−1) lies 2.10 eV above the valence-band top and 0.16 eV below the conduction-band bottom.", "Counting from the valence-band top, the study from r²SCAN's energies, in HSE06's gap of 2.2 eV, has (+1/−1) at 2.02 eV. That puts (+1/−1) 0.13 eV below HSE06's conduction-band bottom.", "At a charge of +1, it has 4 As at 2.40 Å, where Al had 4 As at 2.47 Å. At a charge of 0, with one unpaired electron, it has 4 As at 2.43 to 2.45 Å, where Al had 4 As at 2.47 Å. At a charge of −1, it has 3 As at 2.40 to 2.45 Å, where Al had 4 As at 2.47 Å (of which 1 As is now 3.68 Å away), and lies 1.4 Å off the site.", "The defect's own relaxation in DD-RSH-CAM gained 0.00 eV at +1, 0.00 eV at 0 and 0.02 eV at −1. At a charge of 0 a carrier has a wide orbital, which in so small a cell gains up to 0.20 eV too much by exchange with itself, so it may be bound that much less.", "The following capture's numbers are only for information, and aren't settled, since a carrier has a wide orbital, which so small a cell confines. At a charge of 0 the defect can capture a hole from the valence-band top, which frees 2.06 eV. The atoms then move, by 1.5 amu^½ Å in mass-weighted distance, and give 0.12 eV to phonons, so the emission peaks at 1.93 eV. Of that relaxation, 0.04 eV is the correction for the cell's size, mostly for the ions' polarisation beyond it. The motion and its forces are only those within the cell. By the forces that set off that motion, the phonons' mean energy is 30 meV, and so the Huang–Rhys factor is 4.2. That makes the band 0.14 eV wide at half its height in the cold, and 0.20 eV at 300 K. The two states' parabolas cross 7.5 eV up, which is the classical barrier to capture without light. Any error in DD-RSH-CAM's gap passes into these energies.", "The charge 0 is stable by only 0.02 eV, which is within this method's error, so it may not be stable at all."]}, "run_times": ["HSE06 single point, with a search for lower states, in our DFT code (48 atoms): 124 s on 8 vCPUs (AMD EPYC).", "HSE06 relaxation, with a search for lower states, in our DFT code, 4 runs (48 atoms): 80 to 583 s each on 8 vCPUs (AMD EPYC, Intel Xeon).", "HSE06 band edges of the host in our DFT code, 2 runs (8 atoms): 7 to 12 s each on 16 vCPUs (AMD EPYC).", "HSE06 relaxation of the host's own cell in our DFT code (8 atoms): 13 s on 8 vCPUs (AMD EPYC).", "DD-RSH-CAM single point, with a search for lower states, in our DFT code, 2 runs (48 atoms): 65 to 121 s each on 8 vCPUs (AMD EPYC).", "DD-RSH-CAM relaxation, with a search for lower states, in our DFT code, 4 runs (48 atoms): 56 to 514 s each on 8 vCPUs (AMD EPYC, Intel Xeon).", "DD-RSH-CAM band edges of the host in our DFT code, 2 runs (8 atoms): 8 to 15 s each on 16 vCPUs (AMD EPYC).", "DD-RSH-CAM relaxation of the host's own cell in our DFT code (8 atoms): 19 s on 8 vCPUs (AMD EPYC).", "HSE06 single point of a reference in our DFT code, 2 runs (1 to 2 atoms): 7 to 11 s each on 8 vCPUs (AMD EPYC).", "r²SCAN single point, with a search for lower states, in our DFT code, 3 runs (48 atoms): 32 to 61 s each on 8 vCPUs (AMD EPYC, Intel Xeon).", "r²SCAN single point of a reference in our DFT code, 2 runs (1 to 2 atoms): 2 s each on 8 vCPUs (AMD EPYC)."]}